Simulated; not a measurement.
{"formula": "CrZrVO6", "space_group": "P4_2nm", "property": "orbital make-up of the electronic states", "method": {"name": "r²SCAN+U (U = 1 eV on Cr and 1 eV on V), with Löwdin's projections of the states", "program": "our DFT code", "known_error": "In our tests on eleven compounds of Cr to Ni, VASP's U, which acts on other orbitals than our DFT code's, gave the d states 1 to 9 points more of the valence edge, in one made the lowest empty state another band's, and moved the d states' centre up by up to 0.4 eV and the anion's p down by up to 0.6 in the five where those were compared, while another choice of orbitals often changes a share by 10 to 60% of itself."}, "notes": ["Our DFT code projects the states on free atoms' orbitals, made orthogonal by Löwdin's method, and our own script averages over energy, so counts and shares are approximate.", "A shell's centre is the mean energy of the middle 80% of its filled states, over all its element's atoms, and its marks are the means around their 10% and 90% points. Its count includes its share of the bonds, so a formally empty shell has one too.", "What a shell has below the lowest energy that is counted, as in the 2s bands of N, O and F, is left out, so its count can be short.", "Energies are from the valence-band top, and states are counted down to −12 eV. A shell may have gaps between its marks, so its centre is a mean and needn't be a level. Weight in a distant band can pull a mark far out, and the centre too.", "The U lowers the filled states of the shell that it acts on and raises the empty ones, so these figures depend on its size.", "The shares of the highest filled and the lowest empty state are means over any states that are degenerate with them. Those within 0.3 eV can differ, since a flatter band nearby can outweigh that state.", "The rest of the states lies in shells that aren't named, such as most elements' outer s, or in no orbital, as between the atoms. Most metals' empty p shells aren't projected on, so their neighbours' counts and shares take in part of that weight.", "The remaining notes are on the crystal's structure and ground state.", "In our tests on oxides, the gap in r²SCAN with a U missed measured ones by 0.5 eV on average, and was about as often too wide as too narrow.", "r²SCAN+U can choose the wrong magnetic order, or give one to a crystal that really has none."], "values": {"filled_shells": {"Cr 3d": {"electrons_per_atom": 4.0, "centre_eV": -2.43, "lower_mark_eV": -5.3, "upper_mark_eV": -0.3}, "Zr 4d": {"electrons_per_atom": 1.7, "centre_eV": -4.18, "lower_mark_eV": -5.8, "upper_mark_eV": -1.8}, "V 3d": {"electrons_per_atom": 2.8, "centre_eV": -4.48, "lower_mark_eV": -5.8, "upper_mark_eV": -1.8}, "O 2p": {"electrons_per_atom": 4.9, "centre_eV": -3.39, "lower_mark_eV": -5.5, "upper_mark_eV": -1.3}}, "shares_within_0.3_eV_of_the_valence_band_top_percent": {"O 2p": 47, "Cr 3d": 45, "V 3d": 4, "Zr 4d": 2, "the rest": 2}, "shares_within_0.3_eV_of_the_conduction_band_bottom_percent": {"V 3d": 68, "O 2p": 19, "Cr 3d": 6, "Zr 4d": 4, "the rest": 3}, "shares_of_the_highest_filled_state_percent": {"O 2p": 51, "Cr 3d": 46, "V 3d": 1, "Zr 4d": 1, "the rest": 1}, "shares_of_the_lowest_empty_state_percent": {"V 3d": 68, "O 2p": 14, "Cr 3d": 12, "Zr 4d": 3, "the rest": 2}, "other_spins_edge_below_the_valence_band_top_eV": 0.53, "other_spins_edge_above_the_conduction_band_bottom_eV": 0.44, "top_and_bottom_have_opposite_spins": false}, "structure": {"cell": {"a": 4.633, "c": 9.026}, "sites": [["Cr", "2a", 0, 0, 0], ["Zr", "2a", 0, 0, 0.3293], ["V", "2a", 0, 0, 0.6629], ["O", "4c", 0.1824, 0.1824, 0.8293], ["O", "4c", 0.1965, 0.1965, 0.5198], ["O", "4c", 0.2086, 0.2086, 0.1618]], "relaxed_in": "r²SCAN+U (U = 1 eV on Cr and 1 eV on V)", "starting_structure": "a calculated one from the Alexandria database"}, "ground_state": {"method": "r²SCAN+U", "program": "our DFT code", "energy_above_hull_meV_per_atom": 104, "magnetic_order": "ferromagnetic"}, "run_times": {"this_property": ["Our DFT code, r²SCAN+U single point with density of states (18 atoms, 196 k-points, 864-point k-mesh for the density of states, spin-polarised): 78 s on 16 vCPUs (AMD EPYC)."]}}